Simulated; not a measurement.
{"material": "amorphous Hf₇₁Ta₂₉ oxide", "family": "amorphous high-κ oxides", "design": {"base": "Hf", "second": "Ta", "second_percent": 29, "third": null, "third_percent": 0, "fourth": null, "fourth_percent": 0, "nitrogen": 0}, "nominal_atomic_percent": {"Hf": 22.58, "O": 68.2, "Ta": 9.22}, "method": "One cell of this glass, which learned potentials quenched from the melt and DFT then relaxed. One cell's values scatter about the glass's. Springs kept the hot anions from pairing. So fast a quench leaves more disorder than a real glass has, and the composition may really crystallise or unmix. VASP then calculated the cells in r²SCAN+rVV10 at one k-point, without spin. A cell counts as relaxed if no force is over 0.15 eV/Å. A learned potential proposes how the ions follow a strain or a field, and directions in which it slides are pinned. That can leave one cell's modulus a fifth too high. The moduli are Voigt's averages, an upper bound. Neighbours are counted within 1.32 times the cation's usual distance to its three nearest anions, and their means are over the cations. The mean bond length averages each kind of bond's median. The formation energy is from the elements' crystals and molecules, whose runs had their own cutoff and k-meshes, with no correction. The electrons' responses are plain r²SCAN's. The spectrum is of independent electrons on a finer mesh, with the empty bands raised by HSE06's shift. Tauc's line is fitted where α is 30,000 to 200,000 per cm, and no gap is given where it ends well below the cells' lowest transitions. The index is at 633 nm, from ε∞ in a finite field, with that spectrum's dispersion.", "check_against_measurements": {"summary": "Against measurements on dense films and bulk glasses of oxides and oxynitrides, this method's mean error, and its root-mean-square error in a change, were: density 1% low and 5% (45 cases); Young's modulus 18% low and 21% (29 cases); index 1% high and 3% (34 cases); dielectric constant κ 3% low and 37% (76 cases); Tauc gap 13% low and 23% (31 cases, and 1 with no value). Over amorphous materials of all sorts, they were 1% high and 2% for 50 bond lengths, and 1% high and 13% for 53 coordination numbers. No formation energy or thermal conductivity was compared.", "properties": {"density": {"bar": "met", "least_change_taken_as_resolved": "12%"}, "Young's modulus": {"bar": "missed, with an error in a change of 21% (23% among films), against a bar of 11% and 64% for predicting no change", "least_change_taken_as_resolved": "26%"}, "refractive index": {"bar": "missed, with an error in a change of 4.1% among films, against a bar of 3.5% and 19% for predicting no change", "least_change_taken_as_resolved": "7%"}, "dielectric constant κ": {"bar": "missed, with an error in a change of 37% (45% among films), against a bar of 15% and 90% for predicting no change", "least_change_taken_as_resolved": "57%"}, "Tauc gap": {"bar": "missed, with an error in a change of 23%, against a bar of 9% and 39% for predicting no change", "least_change_taken_as_resolved": "26%"}, "mean bond length": {"bar": "missed, with an error in a change of 2.7% among films, against a bar of 2% and 22% for predicting no change", "least_change_taken_as_resolved": "4%"}, "mean coordination number": {"bar": "missed, with an error in a change of 13% (15% among films), against a bar of 10% and 69% for predicting no change", "least_change_taken_as_resolved": "17%"}}}, "atoms_in_the_cell": {"Hf": 23, "O": 66, "Ta": 8}, "density_g_per_cm3": 9.589, "youngs_modulus_gpa": 162.887, "mean_coordination": 6.742, "mean_bond_length_angstrom": 2.09, "formation_energy_ev_per_atom": -3.551, "static_dielectric_constant": 21.278, "refractive_index": 2.175, "tauc_gap_ev": 4.735, "bulk_modulus_gpa": 113.532, "shear_modulus_gpa": 64.593, "electronic_dielectric_constant": 4.571, "hse06_gap_between_levels_at_gamma_ev": 4.327, "failures": [], "structure_from_the_learned_potential": {"cubic_cell_side_angstrom": 10.513, "positions_angstrom": {"Hf": [[7.326, 1.356, 5.616], [4.438, 3.014, 5.96], [3.434, 0.305, 0.269], [5.206, 2.421, 2.48], [6.777, 8.136, 1.725], [1.562, 9.023, 8.549], [4.661, 7.814, 9.255], [1.934, 0.864, 5.854], [7.082, 5.178, 0.566], [3.467, 6.968, 6.123], [1.642, 2.637, 8.732], [5.099, 2.22, 9.012], [8.022, 8.356, 5.518], [3.316, 4.487, 0.407], [7.071, 0.552, 0.622], [8.801, 2.789, 9.263], [0.121, 0.276, 0.326], [8.957, 3.142, 2.493], [1.635, 2.038, 2.939], [6.464, 5.761, 3.971], [4.902, 10.034, 7.029], [4.995, 9.916, 3.942], [3.122, 4.856, 3.901]], "O": [[8.666, 9.118, 7.398], [1.814, 0.76, 1.361], [0.338, 1.733, 4.755], [1.733, 0.432, 9.369], [0.037, 8.962, 9.94], [0.123, 4.468, 5.158], [4.74, 6.432, 7.663], [5.771, 1.563, 7.032], [5.014, 4.084, 3.69], [10.303, 6.483, 6.768], [6.964, 1.91, 9.48], [3.505, 8.659, 7.763], [7.482, 4.463, 8.896], [7.578, 4.628, 2.659], [8.364, 6.896, 1.152], [10.408, 6.291, 2.874], [5.182, 1.316, 0.569], [5.821, 1.817, 4.395], [1.502, 10.392, 3.943], [9.987, 1.129, 2.368], [3.893, 0.471, 5.462], [5.332, 4.01, 0.479], [0.613, 1.878, 7.125], [4.509, 6.331, 4.461], [2.903, 5.819, 2.075], [0.421, 3.515, 2.556], [1.298, 9.777, 6.761], [4.388, 0.312, 8.915], [1.936, 4.559, 9.294], [6.402, 4.635, 5.881], [1.752, 6.985, 8.116], [3.143, 3.298, 2.104], [2.917, 8.834, 10.278], [7.599, 9.121, 10.475], [3.252, 2.499, 10.039], [4.456, 8.599, 5.523], [6.121, 8.931, 8.286], [5.011, 3.891, 7.911], [6.767, 7.938, 3.849], [8.403, 6.333, 4.793], [0.182, 2.311, 10.028], [0.49, 6.173, 0.051], [9.959, 8.389, 4.669], [3.975, 8.547, 2.913], [1.866, 6.556, 4.82], [1.531, 8.134, 1.769], [9.188, 6.741, 9.01], [4.035, 0.78, 2.702], [8.556, 2.754, 4.597], [6.527, 10.052, 2.398], [3.114, 2.134, 7.261], [5.894, 6.335, 1.936], [8.852, 0.91, 10.321], [6.494, 6.676, 9.588], [8.673, 3.843, 0.516], [8.687, 10.501, 4.786], [7.239, 2.034, 1.999], [9.725, 9.192, 2.021], [5.076, 8.625, 0.632], [8.47, 2.285, 7.115], [2.764, 2.74, 4.571], [3.383, 4.757, 5.968], [6.508, 9.947, 5.654], [10.249, 4.042, 7.979], [7.317, 6.998, 7.041], [3.789, 6.386, 10.394]], "Ta": [[7.912, 8.134, 8.769], [10.299, 7.302, 1.361], [3.294, 7.633, 1.467], [0.347, 5.832, 8.607], [10.404, 6.399, 4.912], [6.358, 5.355, 7.627], [10.171, 10.145, 3.653], [9.96, 2.961, 6.0]]}}, "structure_relaxed_by_dft": {"cubic_cell_side_angstrom": 10.46, "positions_angstrom": {"Hf": [[7.289, 1.368, 5.59], [4.427, 3.025, 5.924], [3.449, 0.265, 0.309], [5.197, 2.439, 2.448], [6.727, 8.11, 1.732], [1.541, 8.968, 8.487], [4.625, 7.792, 9.21], [1.939, 0.857, 5.812], [7.051, 5.152, 0.566], [3.408, 6.964, 6.106], [1.642, 2.584, 8.695], [5.055, 2.217, 8.986], [7.977, 8.329, 5.5], [3.275, 4.46, 0.416], [7.069, 0.572, 0.614], [8.769, 2.769, 9.212], [0.106, 0.251, 0.327], [8.944, 3.161, 2.478], [1.67, 1.998, 2.908], [6.381, 5.731, 3.961], [4.884, 10.006, 7.005], [4.983, 9.892, 3.931], [3.034, 4.828, 3.912]], "O": [[8.645, 9.092, 7.364], [1.797, 0.719, 1.345], [0.317, 1.681, 4.707], [1.71, 0.4, 9.308], [0.028, 8.848, 9.913], [0.161, 4.44, 5.111], [4.718, 6.435, 7.606], [5.753, 1.585, 7.005], [4.948, 4.055, 3.713], [10.242, 6.449, 6.723], [6.927, 1.951, 9.465], [3.475, 8.649, 7.73], [7.452, 4.452, 8.863], [7.487, 4.596, 2.638], [8.305, 6.855, 1.154], [10.331, 6.245, 2.832], [5.18, 1.301, 0.572], [5.8, 1.789, 4.342], [1.532, 10.341, 3.908], [9.92, 1.149, 2.324], [3.902, 0.504, 5.438], [5.298, 3.971, 0.512], [0.624, 1.844, 7.076], [4.45, 6.3, 4.453], [2.878, 5.764, 2.069], [0.468, 3.511, 2.548], [1.289, 9.694, 6.683], [4.384, 0.289, 8.902], [1.938, 4.517, 9.225], [6.344, 4.572, 5.857], [1.786, 6.929, 8.034], [3.138, 3.268, 2.108], [2.874, 8.754, 10.226], [7.555, 9.067, 10.444], [3.224, 2.456, 10.028], [4.419, 8.583, 5.501], [6.101, 8.884, 8.237], [4.962, 3.903, 7.91], [6.716, 7.907, 3.849], [8.344, 6.281, 4.759], [0.188, 2.296, 10.013], [0.519, 6.131, 0.034], [9.908, 8.354, 4.622], [3.981, 8.513, 2.896], [1.843, 6.536, 4.771], [1.525, 8.079, 1.794], [9.145, 6.683, 8.968], [3.99, 0.798, 2.662], [8.511, 2.764, 4.572], [6.496, 10.023, 2.401], [3.127, 2.102, 7.26], [5.814, 6.327, 1.923], [8.814, 0.839, 10.125], [6.453, 6.646, 9.535], [8.658, 3.836, 0.518], [8.636, 0.0, 4.77], [7.247, 2.033, 1.985], [9.679, 9.181, 1.982], [5.034, 8.63, 0.622], [8.439, 2.266, 7.089], [2.73, 2.711, 4.582], [3.327, 4.738, 5.968], [6.481, 9.906, 5.636], [10.2, 4.002, 7.912], [7.289, 6.967, 6.993], [3.788, 6.338, 10.342]], "Ta": [[7.884, 8.1, 8.737], [10.248, 7.288, 1.309], [3.29, 7.575, 1.471], [0.362, 5.785, 8.534], [10.326, 6.364, 4.846], [6.315, 5.335, 7.601], [10.128, 10.124, 3.647], [9.921, 2.941, 5.965]]}}, "run_times": ["melt and quench on the learned potential PET-MAD-S 1.6 (with VASP's single points, to correct its pressure), 5 runs (97 to 104 atoms): 4,919 to 8,548 s each on 4 vCPUs (AMD EPYC).", "r²SCAN+rVV10 relaxation in VASP, 6 runs (97 to 104 atoms): 512 to 901 s each on 16 vCPUs (AMD EPYC).", "r²SCAN response to a field in VASP, 4 runs (97 to 104 atoms): 1,697 to 2,382 s each on 16 vCPUs (AMD EPYC).", "r²SCAN+rVV10 force constants in VASP, 4 runs (97 to 104 atoms): 604 to 1,343 s each on 16 vCPUs (AMD EPYC).", "r²SCAN+rVV10 elastic constants in VASP, 6 runs (97 to 104 atoms): 888 to 1,805 s each on 16 vCPUs (AMD EPYC, Intel Xeon).", "HSE06 levels in VASP, 4 runs (97 to 104 atoms): 205 to 303 s each on 16 vCPUs (AMD EPYC, Intel Xeon).", "r²SCAN optical spectrum in VASP, 4 runs (97 to 104 atoms): 766 to 1,106 s each on 16 vCPUs (AMD EPYC).", "melt and quench on the learned potential PET-MAD-S 1.6 (104 atoms): 4,305 s on 4 vCPUs (Intel Xeon)."]}